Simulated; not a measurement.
{"material": "amorphous SiO₂/largely crystalline HfO₂ with an oxide layer of Ac, at 10.9×10¹⁴ cations/cm²", "family": "thinner and thicker dipole layers between amorphous silica and largely crystalline hafnia", "design": {"dopant": "Ac", "codopant": null, "share": 50, "cations": 12}, "added_cations_1e14_per_cm2": {"Ac": 10.88}, "method": "Learned potentials made this structure. NEP89 quenched the two films, and PET-MAD relaxed them, and then, with every mass set to 25 u, melted the middle of the stack at 5000 K, held it at 3200 K for 4.5 ps, cooled it to 1400 K in 9 ps and then to 100 K, and relaxed it. r²SCAN at 500 eV (PAW, Γ point, dipole correction) then relaxed it for up to 12 steps, towards 0.12 eV/Å. Atoms tagged 0 stayed where the potentials put them, and those tagged 2 moved as one body. The undoped stacks' and crystalline oxides' values were calculated beforehand in the DFT code, with the same PAW files. A threshold shift is the vacuum step of a blank, which is the same stack with a layer of HfO₂, less this stack's. The blank's layer has as many cations as this one. What HSE06 adds to the blank is taken from a blank with eight. No cell was tested for whether bonds still join the silica to the hafnia.", "check_against_measurements": "At this dose the method failed its check. With La, Al and Y, mean shifts from the blank were 0.37 V off, where predicting no shift gives 0.29, though the three came out in the measured order. From the stack with no layer, which wasn't the check's zero, they were 0.20 V off. The measured values were interpolated or scaled from other doses, and the other elements and quantities are unchecked at this one. No measured shift was compared for Ac.", "limits": "There is no silicon channel, gate metal or fixed charge, and the layer was put at the interface by hand. The potentials have no explicit long-range electrostatics. PET-MAD's energies favour large dipoles more than r²SCAN's do, so it probably exaggerates differences between layers. The slab's free faces can set its gap. The melt's height is fixed by an assumed volume for each oxide, which the added thickness mostly repeats.", "note": "This is one small glass. Its step scatters from glass to glass by 0.6 to 1.2 V, depending on the layer, so only the mean of many is a prediction. A state's shares are as the DFT code divides it among the atoms, and another division would give other shares.", "zero_of_the_shifts": "The blank only adds HfO₂ to HfO₂, which should shift nothing, yet its vacuum step lies 0.41 ± 0.05 V from that of the stack with no layer, for an unknown cause. So the zero of these shifts is unsure by about that much, and those from the blank were mostly more negative than the measured ones.", "threshold_shift_of_all_cells_V": {"mean": -0.761, "standard_error": 0.081, "cells": 127, "mean_from_the_stack_with_no_layer": -0.349}, "r2SCAN": {"vacuum_step_hafnia_less_silica_eV": -0.576, "slab_gap_eV": 3.549, "highest_filled_state_shares": {"O": 0.92, "Si": 0.0, "Hf": 0.01, "Ac": 0.08}, "lowest_empty_state_shares": {"O": 0.68, "Si": 0.09, "Hf": 0.01, "Ac": 0.22}, "threshold_shift_V": -1.151, "largest_force_left_eV_per_angstrom": 0.098, "dopants": {"Ac": {"effective_coordination_number": 5.2, "oxygen_bond_angstrom": 2.517, "share_of_its_oxygens_on_Si": 0.46, "share_of_its_oxygens_on_Hf": 0.46}}, "Si_O_Si_bridges": 40, "oxygens_on_one_Si": 16, "O_O_bonds": 0}, "structure_from_the_learned_potentials": {"cell_angstrom": [10.5, 10.5, 32.0], "elements": "O O O Si O Si Si Si Si O O O Si O O Si O O Si O Si O O Si O Si O Si O Si O O O O O Si O O Si O Si O O O O O O Si O O O O O O O Si O Si Si Si Si O Si O O O O O Si O O O O Hf O Hf Hf O O O O O O O O O Hf Hf O O O Hf O Hf O O O O Hf O Hf O O O Hf O Hf Hf O O O O Hf Hf Hf O Hf Hf O Hf O O O Hf Hf Hf O O O Hf O Hf O O O O O O O O Hf O O O Ac Ac Ac Ac Ac O Ac O Ac O O O Ac O O O Ac Ac O O O O O O O O O Ac Ac O", "tags": "101001111001011111000011000010001111110101010010000100011110101101010100221221221222211121211122222122112111212212211112111122121221112121111222111111111111111111111111111111", "positions_angstrom": [[3.059, 5.449, 10.067], [8.64, 5.703, 7.709], [2.416, 9.864, 9.308], [5.654, 4.928, 6.9], [6.681, 10.021, 9.009], [6.021, 1.035, 9.309], [1.675, 8.734, 12.253], [5.722, 4.914, 15.209], [1.755, 4.862, 9.4], [6.353, 4.644, 8.346], [8.553, 8.902, 7.591], [2.769, 3.011, 12.092], [1.719, 0.686, 8.69], [0.208, 2.899, 12.813], [5.751, 3.742, 11.458], [10.376, 0.293, 10.786], [4.678, 0.996, 10.142], [7.151, 1.939, 10.121], [2.967, 1.622, 6.121], [2.766, 3.223, 5.81], [8.082, 9.222, 9.088], [2.188, 3.916, 8.179], [1.011, 10.136, 11.744], [1.339, 3.74, 12.055], [8.873, 7.211, 5.562], [7.969, 4.474, 8.556], [9.904, 9.843, 5.55], [2.728, 4.519, 6.764], [0.417, 7.946, 12.861], [0.227, 0.651, 6.091], [0.451, 7.987, 6.932], [4.494, 1.259, 5.628], [8.632, 8.423, 16.41], [9.314, 0.935, 11.82], [8.15, 4.413, 10.169], [3.032, 8.379, 9.51], [0.858, 1.316, 9.953], [7.458, 8.032, 10.077], [8.563, 2.838, 6.168], [4.141, 1.001, 14.883], [8.208, 5.837, 6.138], [9.421, 9.796, 9.893], [2.876, 1.287, 7.715], [5.373, 2.283, 16.995], [8.455, 3.114, 7.782], [5.592, 3.574, 6.034], [1.398, 5.222, 12.706], [9.53, 8.482, 6.378], [0.432, 0.506, 7.707], [6.58, 5.996, 6.091], [1.726, 0.815, 5.429], [2.21, 7.914, 10.897], [4.114, 5.325, 7.025], [0.811, 6.047, 8.718], [7.326, 1.817, 5.753], [6.511, 7.164, 13.338], [6.05, 9.745, 11.804], [4.234, 2.323, 15.812], [5.98, 8.488, 10.816], [1.43, 6.865, 7.466], [9.29, 2.158, 12.899], [1.761, 5.754, 6.315], [7.199, 3.286, 11.033], [0.788, 4.127, 10.512], [8.563, 4.352, 5.483], [5.775, 7.184, 11.853], [5.712, 1.647, 7.867], [4.617, 8.362, 9.885], [5.797, 2.002, 6.296], [2.928, 9.154, 13.185], [2.737, 7.598, 8.096], [9.898, 2.016, 5.787], [8.225, 3.04, 24.758], [9.699, 10.039, 26.142], [1.725, 2.883, 20.791], [9.7, 3.039, 26.142], [1.861, 8.289, 25.039], [9.838, 7.91, 21.79], [0.494, 4.787, 26.51], [2.974, 6.539, 24.754], [7.212, 6.613, 20.813], [5.695, 6.541, 24.561], [8.553, 1.29, 26.571], [3.302, 4.789, 26.569], [8.223, 6.542, 24.758], [6.409, 2.738, 20.706], [5.634, 3.186, 22.507], [0.466, 9.822, 22.298], [0.494, 8.29, 26.513], [9.444, 2.453, 21.184], [5.694, 10.039, 24.561], [2.854, 1.235, 21.266], [3.942, 4.306, 18.961], [8.044, 8.462, 21.102], [0.448, 3.038, 24.554], [5.742, 1.289, 26.518], [2.976, 3.039, 24.754], [8.554, 8.291, 26.571], [4.448, 3.038, 26.144], [6.902, 4.744, 22.943], [7.112, 1.29, 25.046], [3.301, 1.29, 26.568], [1.768, 4.76, 22.947], [7.597, 1.217, 18.85], [7.113, 4.79, 25.044], [4.562, 4.733, 21.802], [0.646, 6.446, 22.407], [5.483, 10.252, 22.526], [0.445, 10.038, 24.555], [6.541, 10.013, 20.802], [0.446, 6.54, 24.556], [8.555, 4.792, 26.57], [5.876, 6.412, 22.321], [7.11, 8.291, 25.048], [1.864, 4.788, 25.039], [4.43, 7.194, 21.132], [3.334, 5.713, 20.36], [0.504, 3.213, 22.376], [4.33, 1.623, 22.587], [4.445, 10.039, 26.145], [1.613, 8.276, 22.911], [7.201, 4.713, 15.76], [1.39, 10.376, 20.559], [5.375, 2.935, 18.916], [1.862, 1.29, 25.038], [9.699, 6.54, 26.142], [6.653, 8.349, 22.827], [5.743, 4.788, 26.515], [4.878, 5.892, 16.191], [4.446, 6.538, 26.145], [5.698, 3.038, 24.56], [7.806, 9.968, 17.762], [8.11, 7.169, 13.142], [6.905, 1.329, 22.828], [3.301, 8.289, 26.567], [9.058, 10.271, 21.701], [0.494, 1.29, 26.51], [1.381, 1.218, 22.856], [8.137, 3.177, 12.371], [3.813, 9.871, 21.615], [7.896, 1.251, 20.903], [2.973, 10.04, 24.755], [8.222, 10.04, 24.758], [5.742, 8.289, 26.52], [8.212, 2.614, 16.607], [4.091, 0.818, 12.302], [9.098, 4.576, 19.766], [3.765, 8.992, 15.643], [4.039, 5.212, 12.075], [8.466, 8.582, 19.178], [0.309, 8.228, 17.803], [5.885, 5.715, 13.79], [4.185, 9.114, 19.346], [7.364, 0.354, 16.042], [9.518, 6.197, 18.067], [6.983, 4.157, 18.474], [7.233, 6.629, 17.538], [9.867, 4.904, 22.063], [2.828, 2.798, 16.473], [2.604, 9.86, 17.566], [1.279, 1.463, 18.248], [9.846, 6.323, 11.679], [1.997, 7.435, 16.12], [4.806, 3.598, 14.828], [6.093, 8.304, 14.39], [3.275, 6.885, 18.688], [3.965, 1.438, 19.565], [9.922, 0.017, 17.622], [9.03, 1.589, 14.351], [10.113, 3.143, 17.985], [1.433, 6.152, 20.574], [8.32, 9.571, 14.364], [2.669, 5.337, 16.943], [6.007, 8.886, 17.758]]}, "structure_after_r2SCAN": {"cell_angstrom": [10.5, 10.5, 32.0], "elements": "O O O Si O Si Si Si Si O O O Si O O Si O O Si O Si O O Si O Si O Si O Si O O O O O Si O O Si O Si O O O O O O Si O O O O O O O Si O Si Si Si Si O Si O O O O O Si O O O O Hf O Hf Hf O O O O O O O O O Hf Hf O O O Hf O Hf O O O O Hf O Hf O O O Hf O Hf Hf O O O O Hf Hf Hf O Hf Hf O Hf O O O Hf Hf Hf O O O Hf O Hf O O O O O O O O Hf O O O Ac Ac Ac Ac Ac O Ac O Ac O O O Ac O O O Ac Ac O O O O O O O O O Ac Ac O", "tags": "101001111001011111000011000010001111110101010010000100011110101101010100221221221222211121211122222122112111212212211112111122121221112121111222111111111111111111111111111111", "positions_angstrom": [[3.07, 5.462, 10.072], [8.64, 5.703, 7.709], [2.41, 9.843, 9.272], [5.654, 4.928, 6.9], [6.681, 10.021, 9.009], [6.016, 1.02, 9.316], [1.69, 8.727, 12.269], [5.999, 4.635, 15.184], [1.779, 4.86, 9.408], [6.353, 4.644, 8.346], [8.553, 8.902, 7.591], [2.783, 2.915, 12.066], [1.719, 0.686, 8.69], [0.199, 2.805, 12.748], [5.76, 3.664, 11.418], [10.402, 0.241, 10.754], [4.677, 0.959, 10.137], [7.185, 1.916, 10.066], [2.967, 1.622, 6.121], [2.766, 3.223, 5.81], [8.082, 9.222, 9.088], [2.188, 3.916, 8.179], [1.046, 10.129, 11.728], [1.356, 3.633, 12.023], [8.873, 7.211, 5.562], [7.969, 4.474, 8.556], [9.904, 9.843, 5.55], [2.728, 4.519, 6.764], [0.424, 7.975, 12.917], [0.227, 0.651, 6.091], [0.451, 7.987, 6.932], [4.494, 1.259, 5.628], [8.974, 8.063, 16.382], [9.291, 0.869, 11.717], [8.162, 4.388, 10.163], [3.019, 8.357, 9.529], [0.855, 1.307, 9.936], [7.44, 8.004, 10.033], [8.563, 2.838, 6.168], [4.521, 0.707, 14.89], [8.208, 5.837, 6.138], [9.476, 9.705, 9.861], [2.876, 1.287, 7.715], [5.762, 1.974, 16.986], [8.455, 3.114, 7.782], [5.592, 3.574, 6.034], [1.433, 5.112, 12.677], [9.53, 8.482, 6.378], [0.432, 0.506, 7.707], [6.58, 5.996, 6.091], [1.726, 0.815, 5.429], [2.132, 7.89, 10.874], [4.114, 5.325, 7.025], [0.811, 6.047, 8.718], [7.326, 1.817, 5.753], [6.664, 6.909, 13.285], [6.067, 9.648, 11.801], [4.575, 1.999, 15.859], [5.98, 8.386, 10.84], [1.43, 6.865, 7.466], [9.288, 2.039, 12.847], [1.761, 5.754, 6.315], [7.22, 3.235, 11.018], [0.812, 4.071, 10.476], [8.563, 4.352, 5.483], [5.83, 7.054, 11.848], [5.712, 1.647, 7.867], [4.598, 8.292, 9.92], [5.797, 2.002, 6.296], [2.979, 9.081, 13.159], [2.737, 7.598, 8.096], [9.898, 2.016, 5.787], [8.667, 2.572, 24.804], [10.14, 9.572, 26.189], [2.192, 2.435, 20.861], [10.142, 2.572, 26.189], [2.303, 7.821, 25.086], [10.299, 7.473, 21.85], [0.936, 4.32, 26.557], [3.416, 6.071, 24.801], [7.716, 6.163, 20.861], [6.137, 6.073, 24.608], [8.995, 0.823, 26.618], [3.744, 4.322, 26.616], [8.665, 6.075, 24.805], [6.866, 2.321, 20.757], [6.074, 2.747, 22.539], [0.928, 9.348, 22.317], [0.936, 7.822, 26.56], [9.907, 2.014, 21.201], [6.136, 9.572, 24.608], [3.322, 0.773, 21.313], [4.421, 3.879, 19.023], [8.52, 8.038, 21.108], [0.89, 2.571, 24.601], [6.184, 0.821, 26.564], [3.418, 2.572, 24.801], [8.996, 7.824, 26.618], [4.89, 2.57, 26.191], [7.338, 4.29, 23.01], [7.553, 0.823, 25.093], [3.743, 0.822, 26.614], [2.215, 4.292, 23.017], [7.97, 0.813, 18.906], [7.555, 4.323, 25.091], [5.009, 4.286, 21.854], [1.068, 5.97, 22.453], [5.962, 9.796, 22.558], [0.887, 9.57, 24.602], [7.021, 9.573, 20.86], [0.888, 6.072, 24.602], [8.996, 4.324, 26.617], [6.353, 5.96, 22.314], [7.551, 7.823, 25.094], [2.305, 4.32, 25.086], [4.92, 6.718, 21.101], [3.758, 5.25, 20.392], [0.944, 2.746, 22.412], [4.79, 1.171, 22.634], [4.887, 9.571, 26.192], [2.071, 7.801, 22.972], [7.497, 4.349, 15.632], [1.876, 9.897, 20.62], [5.84, 2.507, 18.947], [2.304, 0.822, 25.085], [10.141, 6.072, 26.189], [7.111, 7.884, 22.88], [6.185, 4.321, 26.562], [5.259, 5.628, 16.228], [4.888, 6.07, 26.192], [6.139, 2.571, 24.607], [8.22, 9.579, 17.783], [8.241, 6.888, 12.992], [7.372, 0.884, 22.883], [3.743, 7.822, 26.614], [9.535, 9.84, 21.716], [0.935, 0.823, 26.557], [1.843, 0.752, 22.92], [8.126, 3.067, 12.362], [4.291, 9.413, 21.674], [8.346, 0.833, 20.928], [3.415, 9.572, 24.802], [8.664, 9.573, 24.805], [6.183, 7.822, 26.567], [8.579, 2.285, 16.629], [4.19, 0.753, 12.374], [9.583, 4.202, 19.788], [4.068, 8.638, 15.592], [4.062, 5.115, 12.113], [8.931, 8.184, 19.206], [0.7, 7.829, 17.705], [6.032, 5.462, 13.745], [4.551, 8.665, 19.356], [7.738, 0.017, 16.117], [9.951, 5.788, 18.034], [7.417, 3.75, 18.487], [7.624, 6.243, 17.514], [10.297, 4.436, 22.183], [3.158, 2.355, 16.556], [2.951, 9.43, 17.559], [1.669, 1.064, 18.295], [10.023, 6.276, 11.577], [2.385, 6.98, 15.994], [4.98, 3.359, 14.884], [6.345, 8.041, 14.369], [3.549, 6.434, 18.754], [4.422, 1.0, 19.622], [10.29, -0.353, 17.617], [9.099, 1.386, 14.27], [10.544, 2.773, 18.01], [1.835, 5.612, 20.651], [8.603, 9.281, 14.366], [3.03, 4.925, 16.964], [6.431, 8.466, 17.834]]}, "run_times": ["melt and quench of 2 cells with the learned potential PET-MAD, 64 runs (174 atoms): 2,699 to 5,147 s each on 4 vCPUs (AMD EPYC, Intel Xeon).", "r²SCAN relaxation, 128 runs (174 atoms): 419 to 4,135 s each on 16 vCPUs (AMD EPYC, Intel Xeon).", "a step, with no result as it stopped with an error, 8 runs: 7 to 9 s each on 16 vCPUs (AMD EPYC, Intel Xeon)."]}